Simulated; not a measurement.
{"material": "amorphous SiO₂/largely crystalline HfO₂ with an oxide layer of 50% Eu and 50% Lu, at 10.9×10¹⁴ cations/cm²", "family": "thinner and thicker dipole layers between amorphous silica and largely crystalline hafnia", "design": {"dopant": "Eu", "codopant": "Lu", "share": 50, "cations": 12}, "added_cations_1e14_per_cm2": {"Eu": 5.44, "Lu": 5.44}, "method": "Learned potentials made this structure. NEP89 quenched the two films, and PET-MAD relaxed them, and then, with every mass set to 25 u, melted the middle of the stack at 5000 K, held it at 3200 K for 4.5 ps, cooled it to 1400 K in 9 ps and then to 100 K, and relaxed it. r²SCAN in VASP at 420 eV (PAW, Γ point, dipole correction) then relaxed it for up to 12 steps, towards 0.12 eV/Å. Atoms tagged 0 stayed where the potentials put them, and those tagged 2 moved as one body. A threshold shift is the vacuum step of a blank, which is the same stack with a layer of HfO₂, less this stack's. The learned potential is poor for open 4f shells, so it melted Y in place of Eu, and only the DFT relaxation tells the two apart. There Eu is trivalent, with its 4f electrons held in the core, so their levels are left out of the gap. Our DFT code has no PAW file of Eu, Gd or Yb with 4f in the core, so VASP calculated these cells. The undoped ones are our DFT code's. The blank's layer has as many cations as this one. What HSE06 adds to the blank is taken from a blank with eight. No cell was tested for whether bonds still join the silica to the hafnia.", "check_against_measurements": "At this dose the method failed its check. With La, Al and Y, mean shifts from the blank were 0.37 V off, where predicting no shift gives 0.29, though the three came out in the measured order. From the stack with no layer, which wasn't the check's zero, they were 0.20 V off. The measured values were interpolated or scaled from other doses, and the other elements and quantities are unchecked at this one. No measured shift was compared for Eu. No measured shift was compared for Lu.", "limits": "There is no silicon channel, gate metal or fixed charge, and the layer was put at the interface by hand. The potentials have no explicit long-range electrostatics. PET-MAD's energies favour large dipoles more than r²SCAN's do, so it probably exaggerates differences between layers. The slab's free faces can set its gap. The melt's height is fixed by an assumed volume for each oxide, which the added thickness mostly repeats.", "note": "This is one small glass. Its step scatters from glass to glass by 0.6 to 1.2 V, depending on the layer, so only the mean of many is a prediction. A state's shares are of its weight inside VASP's PAW spheres, and another division would give other shares.", "zero_of_the_shifts": "The blank only adds HfO₂ to HfO₂, which should shift nothing, yet its vacuum step lies 0.41 ± 0.05 V from that of the stack with no layer, for an unknown cause. So the zero of these shifts is unsure by about that much, and those from the blank were mostly more negative than the measured ones.", "threshold_shift_of_all_cells_V": {"mean": -0.545, "standard_error": 0.083, "cells": 128, "mean_from_the_stack_with_no_layer": -0.135}, "r2SCAN": {"vacuum_step_hafnia_less_silica_eV": -0.531, "slab_gap_eV": 4.331, "highest_filled_state_shares": {"O": 0.92, "Si": 0.0, "Hf": 0.0, "Eu": 0.07, "Lu": 0.01}, "lowest_empty_state_shares": {"O": 0.15, "Si": 0.0, "Hf": 0.85, "Eu": 0.0, "Lu": 0.0}, "threshold_shift_V": -1.033, "largest_force_left_eV_per_angstrom": 0.5, "dopants": {"Eu": {"effective_coordination_number": 5.75, "oxygen_bond_angstrom": 2.354, "share_of_its_oxygens_on_Si": 0.52, "share_of_its_oxygens_on_Hf": 0.38}, "Lu": {"effective_coordination_number": 5.02, "oxygen_bond_angstrom": 2.198, "share_of_its_oxygens_on_Si": 0.76, "share_of_its_oxygens_on_Hf": 0.12}}, "Si_O_Si_bridges": 38, "oxygens_on_one_Si": 20, "O_O_bonds": 0}, "structure_from_the_learned_potentials": {"cell_angstrom": [10.5, 10.5, 31.0], "elements": "O O O O O O Si O O O O O Si Si O O Si O O Si O O Si Si O O O Si O Si Si O O O O O Si O O O Si O O Si Si Si O Si Si Si Si Si O O Si Si O O O O O Si O O Si O O O O O O O Hf O Hf Hf O Hf Hf Hf O Hf O O O O O O O Hf Hf O Hf Hf O O O O Hf O O O Hf O O O O Hf O O O O O Hf O O O Hf Hf Hf O Hf O O O Hf Hf O O O O O O O O O O Hf Hf O O O Hf O Eu O Lu Eu O O Eu O Lu Eu O O Lu Lu O O O O Eu O Lu Eu Lu O O O O O O O", "tags": "110111010000111101000011111101010110011010100010111110011111100110000001211121212222122121212111212211212112111221112111122221221122122221211122111111111111111111111111111111", "positions_angstrom": [[8.462, 0.452, 11.936], [2.23, 0.227, 12.857], [5.738, 10.232, 6.523], [3.918, 8.608, 13.041], [3.008, 5.458, 13.879], [4.464, 1.922, 10.741], [6.43, 6.566, 7.751], [1.703, 8.326, 12.037], [1.25, 0.537, 7.636], [0.655, 1.933, 5.515], [3.642, 8.702, 6.961], [6.142, 5.999, 9.273], [6.611, 5.883, 17.325], [4.989, 6.656, 10.261], [10.063, 1.336, 9.292], [4.702, 1.274, 13.329], [0.728, 7.141, 8.152], [2.201, 1.745, 9.722], [9.621, 7.134, 5.605], [8.644, 1.46, 8.49], [10.139, 5.967, 7.909], [3.02, 0.403, 5.843], [4.211, 5.306, 12.838], [4.757, 1.427, 14.954], [10.236, 9.858, 19.742], [6.443, 10.406, 10.613], [0.378, 6.286, 12.243], [9.805, 6.01, 13.446], [0.461, 9.756, 5.41], [5.399, 7.899, 12.948], [0.999, 1.764, 8.672], [4.098, 5.74, 11.251], [2.16, 6.698, 7.499], [1.098, 7.156, 9.726], [6.711, 2.258, 12.06], [4.944, 6.432, 7.036], [1.363, 0.512, 6.019], [7.748, 2.13, 9.684], [6.734, 4.742, 20.058], [7.773, 0.113, 8.264], [3.58, 0.866, 9.87], [8.379, 9.39, 6.093], [0.895, 3.438, 15.055], [7.14, 9.61, 7.15], [4.124, 10.233, 6.9], [3.674, 7.267, 7.672], [4.726, 3.791, 12.723], [10.28, 2.947, 6.5], [0.524, 7.544, 11.184], [0.947, 3.276, 16.699], [2.84, 9.504, 12.102], [7.342, 1.179, 10.968], [9.523, 4.422, 13.498], [0.056, 8.493, 7.556], [9.87, 8.713, 6.104], [5.088, 2.33, 12.175], [3.58, 0.458, 15.561], [9.703, 8.354, 10.929], [5.335, 6.363, 13.474], [8.525, 6.954, 13.215], [10.186, 1.71, 13.683], [9.252, 5.818, 6.553], [8.962, 2.128, 7.038], [5.751, 7.697, 11.301], [9.916, 3.134, 14.403], [9.746, 4.379, 5.909], [3.961, 7.389, 9.267], [6.796, 8.162, 7.814], [7.65, 5.815, 6.958], [4.055, 0.388, 8.394], [0.745, 3.134, 7.816], [3.394, 9.959, 10.667], [5.102, 6.731, 24.06], [8.583, 4.329, 21.717], [5.321, 0.746, 19.845], [8.509, 5.804, 20.256], [5.101, 2.847, 25.533], [6.827, 8.552, 21.505], [3.351, 4.143, 25.163], [1.44, 0.557, 20.138], [1.602, 2.848, 25.535], [6.853, 9.394, 25.161], [10.352, 0.364, 23.775], [6.851, 2.893, 23.579], [6.913, 7.397, 19.876], [5.104, 8.099, 25.531], [5.101, 0.039, 25.585], [1.221, 9.257, 15.495], [3.35, 2.892, 23.578], [1.577, 5.812, 20.131], [3.352, 9.394, 25.161], [8.347, 0.489, 18.006], [6.849, 4.143, 25.163], [10.346, 3.254, 21.472], [4.911, 9.615, 21.326], [1.611, 4.258, 21.669], [3.352, 0.365, 23.771], [7.063, 2.036, 19.893], [8.6, 6.729, 24.061], [10.355, 8.144, 23.574], [1.683, 9.519, 21.405], [8.641, 1.802, 21.932], [10.352, 9.391, 25.162], [1.614, 1.732, 21.913], [3.353, 5.616, 23.774], [10.314, 4.735, 19.946], [5.149, 1.778, 21.757], [1.601, 6.729, 24.059], [8.643, 9.599, 21.707], [10.39, 1.903, 19.926], [3.256, 1.619, 19.86], [8.602, 8.098, 25.532], [8.601, 0.04, 25.59], [6.806, 3.252, 21.5], [3.318, 4.658, 19.913], [3.425, 7.298, 19.931], [10.353, 2.891, 23.581], [8.662, 0.656, 20.206], [10.275, 8.42, 21.377], [3.319, 3.13, 21.425], [8.541, 7.057, 21.926], [5.103, 1.48, 24.06], [3.353, 8.142, 23.576], [1.601, 5.289, 25.586], [5.101, 5.289, 25.588], [5.008, 5.788, 20.236], [1.602, 1.479, 24.063], [8.603, 2.849, 25.536], [6.965, 10.002, 20.014], [4.996, 4.301, 21.746], [8.598, 5.289, 25.589], [6.85, 5.615, 23.773], [1.54, 7.006, 21.837], [6.855, 8.144, 23.575], [1.601, 8.098, 25.53], [6.854, 0.367, 23.773], [1.603, 0.039, 25.588], [3.381, 8.408, 21.57], [10.351, 4.143, 25.165], [8.615, 2.732, 15.322], [5.13, 7.058, 21.919], [10.08, 7.173, 19.848], [8.604, 1.481, 24.064], [10.349, 5.616, 23.775], [3.21, 8.207, 17.852], [10.421, 6.558, 14.919], [1.979, 7.457, 14.49], [3.267, 1.557, 17.474], [6.243, 4.527, 16.513], [10.242, 4.124, 17.261], [10.274, 10.019, 17.204], [9.156, 8.167, 17.143], [1.446, 0.693, 14.65], [7.037, 8.916, 18.087], [8.066, 5.732, 18.105], [1.564, 6.587, 18.238], [3.959, 4.901, 16.142], [10.153, 6.242, 17.435], [4.929, 9.636, 18.389], [8.921, 9.98, 15.152], [6.314, 1.157, 15.404], [5.168, 6.098, 18.142], [7.777, 8.881, 11.496], [2.436, 3.712, 17.216], [8.266, 8.017, 15.068], [7.166, 2.416, 17.108], [8.103, 0.984, 14.028], [6.609, 8.778, 13.525], [0.944, 1.613, 16.803], [3.268, 7.008, 16.041], [4.28, 2.86, 15.523], [6.724, 7.282, 16.452], [2.031, 10.156, 18.372], [5.301, 1.809, 18.102]]}, "structure_after_r2SCAN": {"cell_angstrom": [10.5, 10.5, 31.0], "elements": "O O O O O O Si O O O O O Si Si O O Si O O Si O O Si Si O O O Si O Si Si O O O O O Si O O O Si O O Si Si Si O Si Si Si Si Si O O Si Si O O O O O Si O O Si O O O O O O O Hf O Hf Hf O Hf Hf Hf O Hf O O O O O O O Hf Hf O Hf Hf O O O O Hf O O O Hf O O O O Hf O O O O O Hf O O O Hf Hf Hf O Hf O O O Hf Hf O O O O O O O O O O Hf Hf O O O Hf O Eu O Lu Eu O O Eu O Lu Eu O O Lu Lu O O O O Eu O Lu Eu Lu O O O O O O O", "tags": "110111010000111101000011111101010110011010100010111110011111100110000001211121212222122121212111212211212112111221112111122221221122122221211122111111111111111111111111111111", "positions_angstrom": [[8.27, 0.42, 11.797], [1.772, 0.187, 12.808], [5.738, 10.232, 6.523], [3.867, 8.888, 13.061], [2.847, 5.41, 13.679], [4.454, 2.112, 10.61], [6.43, 6.566, 7.751], [1.768, 8.254, 12.0], [1.25, 0.537, 7.636], [0.655, 1.933, 5.515], [3.642, 8.702, 6.961], [6.142, 5.999, 9.273], [5.974, 6.414, 17.141], [4.972, 6.658, 10.248], [10.056, 1.336, 9.289], [4.412, 1.382, 13.144], [0.728, 7.141, 8.152], [2.206, 1.788, 9.692], [9.621, 7.134, 5.605], [8.644, 1.46, 8.49], [10.139, 5.967, 7.909], [3.02, 0.403, 5.843], [4.159, 5.392, 12.769], [4.393, 1.394, 14.78], [9.494, 10.406, 19.628], [6.222, 10.502, 10.438], [0.15, 6.472, 12.279], [9.344, 6.155, 13.223], [0.461, 9.756, 5.41], [5.275, 8.102, 12.895], [0.999, 1.764, 8.672], [4.07, 5.712, 11.172], [2.16, 6.698, 7.499], [1.068, 7.1, 9.731], [6.601, 2.241, 12.024], [4.944, 6.432, 7.036], [1.363, 0.512, 6.019], [7.706, 2.169, 9.625], [5.994, 5.38, 19.927], [7.773, 0.113, 8.264], [3.6, 0.937, 9.854], [8.379, 9.39, 6.093], [0.136, 3.901, 14.724], [7.14, 9.61, 7.15], [4.124, 10.233, 6.9], [3.674, 7.267, 7.672], [4.814, 3.922, 12.715], [10.28, 2.947, 6.5], [0.504, 7.634, 11.143], [0.35, 3.457, 16.29], [2.709, 9.618, 12.137], [7.18, 1.207, 10.855], [8.876, 4.618, 13.046], [0.056, 8.493, 7.556], [9.87, 8.713, 6.104], [4.987, 2.458, 12.097], [3.081, 0.601, 15.305], [9.806, 8.604, 10.811], [5.134, 6.564, 13.435], [8.188, 7.214, 12.899], [9.662, 1.913, 13.425], [9.252, 5.818, 6.553], [8.962, 2.128, 7.038], [5.618, 7.772, 11.262], [9.26, 3.358, 14.02], [9.746, 4.379, 5.909], [3.961, 7.389, 9.267], [6.796, 8.162, 7.814], [7.65, 5.815, 6.958], [4.055, 0.388, 8.394], [0.745, 3.134, 7.816], [3.329, 10.114, 10.741], [4.346, 7.337, 23.832], [7.868, 4.914, 21.491], [4.576, 1.326, 19.76], [7.786, 6.402, 20.066], [4.346, 3.453, 25.305], [6.092, 9.124, 21.267], [2.596, 4.749, 24.935], [0.707, 1.111, 19.994], [0.846, 3.454, 25.308], [6.098, 10.0, 24.933], [9.596, 0.97, 23.547], [6.096, 3.499, 23.351], [6.34, 8.023, 19.648], [4.349, 8.705, 25.303], [4.346, 0.645, 25.357], [1.009, 9.124, 15.456], [2.594, 3.498, 23.35], [0.823, 6.376, 19.97], [2.596, 9.999, 24.933], [7.662, 0.869, 17.79], [6.094, 4.749, 24.935], [9.586, 3.813, 21.223], [4.148, 10.163, 21.112], [0.845, 4.829, 21.415], [2.596, 0.971, 23.543], [6.342, 2.602, 19.739], [7.844, 7.335, 23.833], [9.6, 8.75, 23.347], [0.952, 10.088, 21.244], [7.915, 2.383, 21.721], [9.597, 9.997, 24.934], [0.845, 2.328, 21.706], [2.598, 6.222, 23.546], [9.556, 5.287, 19.645], [4.402, 2.365, 21.579], [0.846, 7.335, 23.831], [7.868, 10.182, 21.497], [9.643, 2.424, 19.718], [2.512, 2.12, 19.697], [7.847, 8.704, 25.304], [7.846, 0.646, 25.362], [6.077, 3.859, 21.292], [2.581, 5.18, 19.675], [2.625, 7.8, 19.717], [9.597, 3.497, 23.353], [7.895, 1.197, 20.014], [9.537, 8.999, 21.218], [2.562, 3.7, 21.194], [7.8, 7.648, 21.735], [4.348, 2.086, 23.832], [2.598, 8.748, 23.348], [0.846, 5.895, 25.358], [4.346, 5.895, 25.36], [4.227, 6.33, 20.025], [0.846, 2.085, 23.835], [7.848, 3.454, 25.308], [6.182, 10.575, 19.787], [4.227, 4.855, 21.524], [7.843, 5.895, 25.361], [6.095, 6.221, 23.545], [0.827, 7.585, 21.673], [6.1, 8.75, 23.347], [0.846, 8.704, 25.302], [6.099, 0.973, 23.545], [0.847, 0.645, 25.36], [2.621, 8.948, 21.335], [9.595, 4.749, 24.937], [7.924, 2.945, 14.891], [4.385, 7.624, 21.67], [9.453, 7.708, 19.742], [7.848, 2.087, 23.836], [9.594, 6.222, 23.547], [2.439, 8.458, 17.438], [9.802, 6.656, 14.76], [1.451, 7.387, 14.317], [2.678, 1.626, 17.231], [5.562, 5.025, 16.4], [9.709, 4.227, 17.092], [9.654, 10.268, 17.233], [8.711, 8.356, 16.894], [0.603, 0.517, 14.425], [6.132, 9.506, 17.766], [7.405, 6.146, 17.933], [0.832, 6.943, 18.018], [3.462, 4.93, 15.78], [9.5, 6.33, 17.295], [4.061, 10.172, 18.161], [8.955, 10.148, 14.818], [5.886, 0.868, 15.318], [4.629, 6.833, 18.01], [7.695, 8.867, 11.185], [1.899, 3.798, 16.696], [8.018, 8.23, 14.917], [6.381, 2.798, 16.738], [7.682, 0.997, 13.843], [6.496, 9.038, 13.376], [0.346, 1.784, 16.254], [2.707, 6.917, 15.845], [4.299, 2.915, 15.376], [6.231, 7.704, 16.15], [1.248, 10.583, 18.267], [4.634, 2.244, 17.995]]}, "run_times": ["melt and quench of 2 cells with the learned potential PET-MAD, 64 runs (174 atoms): 2,977 to 5,186 s each on 4 vCPUs (AMD EPYC, Intel Xeon).", "r²SCAN relaxation in VASP, 128 runs (174 atoms): 2,202 to 7,858 s each on 16 vCPUs (AMD EPYC, Intel Xeon).", "HSE06 single point in VASP, 4 runs (174 atoms): 1,638 to 2,605 s each on 16 vCPUs (AMD EPYC, Intel Xeon)."]}